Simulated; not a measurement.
{"material": "amorphous SiO₂/largely crystalline HfO₂ with an oxide layer of 75% Ge and 25% Pm", "family": "dipole layers between amorphous silica and largely crystalline hafnia", "design": {"dopant": "Ge", "codopant": "Pm", "share": 25}, "added_cations_1e14_per_cm2": {"Ge": 5.44, "Pm": 1.81}, "method": "Learned potentials made this structure. NEP89 quenched the two films, and PET-MAD relaxed them, and then, with every mass set to 25 u, melted the middle of the stack at 5000 K, held it at 3200 K for 4.5 ps, cooled it to 1400 K in 9 ps and then to 100 K, and relaxed it. r²SCAN in our DFT code at 500 eV (PAW, Γ point, dipole correction) then relaxed it for up to 12 steps, towards 0.12 eV/Å. Atoms tagged 0 stayed where the potentials put them, and those tagged 2 moved as one body. The undoped stacks' and crystalline oxides' values were calculated beforehand in our DFT code, with the same PAW files. A threshold shift is the vacuum step of a blank, which is the same stack with a layer of HfO₂, less this stack's. The learned potential is poor for open 4f shells, so it melted La in place of Pm, and only the DFT relaxation tells the two apart. There Pm is trivalent, with its 4f electrons held in the core, so their levels are left out of the gap.", "check_against_measurements": "This method missed its check: for six elements, differences between mean shifts were 0.32 V off, where 0.25 was allowed and predicting no change gives 0.44. That supports a large change's direction, and not its size. The other quantities are unchecked. No measured shift was compared for Ge. No measured shift was compared for Pm.", "limits": "There is no silicon channel, gate metal or fixed charge, and the layer was put at the interface by hand. The potentials have no explicit long-range electrostatics. PET-MAD's energies favour large dipoles more than r²SCAN's do, so it probably exaggerates differences between layers. The slab's free faces can set its gap. The melt's height is fixed by an assumed volume for each oxide, which the added thickness mostly repeats.", "note": "This is one small glass. Its step scatters from glass to glass by 0.6 to 1.2 V, depending on the layer, so only the mean of many is a prediction. A state's shares are as our DFT code divides it among the atoms, and another division would give other shares.", "caution": "Some of these results are doubtful; see the notes after them.", "zero_of_the_shifts": "The blank only adds HfO₂ to HfO₂, which should shift nothing, yet its vacuum step lies 0.26 ± 0.05 V from that of the stack with no layer, for an unknown cause. So the zero of these shifts is unsure by about that much, and those from the blank were mostly more negative than the measured ones. This layer's mean shift is negative from the blank and positive from the stack with no layer, so the calculation doesn't show which way it moves a threshold.", "threshold_shift_of_all_cells_V": {"mean": -0.128, "standard_error": 0.075, "cells": 126, "mean_from_the_stack_with_no_layer": 0.147}, "r2SCAN": {"vacuum_step_hafnia_less_silica_eV": -1.794, "slab_gap_eV": 3.868, "highest_filled_state_shares": {"O": 0.95, "Si": 0.0, "Hf": 0.04, "Ge": 0.0, "Pm": 0.0}, "lowest_empty_state_shares": {"O": 0.45, "Si": 0.01, "Hf": 0.45, "Ge": 0.08, "Pm": 0.01}, "threshold_shift_V": 0.878, "largest_force_left_eV_per_angstrom": 0.172, "dopants": {"Ge": {"effective_coordination_number": 4.13, "oxygen_bond_angstrom": 1.777, "share_of_its_oxygens_on_Si": 0.41, "share_of_its_oxygens_on_Hf": 0.36}, "Pm": {"effective_coordination_number": 4.49, "oxygen_bond_angstrom": 2.331, "share_of_its_oxygens_on_Si": 0.4, "share_of_its_oxygens_on_Hf": 0.3}}, "Si_O_Si_bridges": 41, "oxygens_on_one_Si": 14, "O_O_bonds": 0}, "structure_from_the_learned_potentials": {"cell_angstrom": [10.5, 10.5, 30.0], "elements": "O O O O O O O O O O Si O O Si O Si O Si Si Si O O Si O Si Si O O O O O O O O O Si Si Si Si O O O O Si Si Si Si O O O O O O Si O Si Si Si O Si Si O O O Si O O O O O O O O O Hf O O Hf O O O O Hf Hf O Hf Hf O O O O O O O Hf Hf Hf O O O Hf O O O O Hf O O O O O Hf Hf O O O O Hf O O O Hf Hf O O Hf Hf O O O Hf O Hf O O Hf Hf O Hf O Hf O O O Ge O O Ge O Pm O O O O Ge O O Ge O Ge O Ge O Pm O O O", "tags": "11111101011001100110110011000111111010000000110010101101010001010100000021221212222211112112111112211221111222121222221121212211222221111121221111111111111111111111111", "positions_angstrom": [[2.254, 8.43, 12.144], [1.041, 6.827, 10.504], [9.562, 9.974, 11.349], [1.151, 0.667, 10.545], [9.939, 5.157, 11.447], [9.989, 4.707, 17.716], [4.453, 9.65, 7.169], [9.951, 8.471, 13.602], [8.537, 1.467, 6.72], [8.743, 7.378, 10.762], [2.251, 6.849, 11.628], [7.376, 3.233, 5.407], [0.946, 4.693, 7.409], [4.47, 2.172, 17.058], [5.729, 0.33, 11.141], [6.876, 3.673, 9.331], [5.668, 2.308, 6.932], [5.143, 0.854, 12.614], [1.014, 2.308, 10.758], [7.638, 4.477, 6.448], [7.677, 4.344, 10.534], [6.997, 2.082, 9.696], [7.037, 1.801, 6.193], [3.736, 7.984, 9.228], [9.812, 7.33, 14.784], [10.386, 10.303, 9.992], [4.227, 7.091, 6.821], [0.634, 2.072, 7.001], [2.06, 8.692, 7.302], [7.594, 8.856, 12.595], [4.831, 3.165, 15.836], [3.759, 6.338, 11.011], [8.876, 0.414, 13.768], [9.874, 2.615, 10.979], [8.369, 3.791, 12.943], [10.15, 5.696, 7.433], [7.931, 5.217, 13.608], [1.544, 3.213, 7.738], [5.978, 0.838, 9.58], [6.539, 0.26, 5.816], [0.088, 8.867, 9.135], [5.784, 6.479, 8.798], [7.687, 3.846, 7.946], [4.573, 2.698, 8.058], [7.392, 7.542, 11.661], [4.832, 7.086, 10.009], [0.469, 8.68, 7.553], [9.09, 5.178, 6.308], [5.978, 7.781, 10.913], [5.279, 3.87, 8.973], [7.669, 2.454, 15.599], [10.352, 9.984, 6.777], [1.839, 2.854, 11.995], [9.031, 9.576, 12.822], [9.738, 0.863, 8.908], [8.98, 3.867, 11.438], [5.798, 6.813, 7.191], [9.974, 6.363, 10.384], [4.536, 1.378, 9.014], [9.944, 0.983, 7.307], [3.575, 8.362, 7.639], [2.891, 7.503, 17.263], [6.461, 5.6, 6.362], [3.885, 10.41, 13.086], [6.073, 9.755, 7.032], [4.84, 2.406, 12.65], [9.519, 5.755, 8.926], [6.605, 8.215, 6.88], [3.15, 3.108, 7.398], [6.627, 10.364, 8.448], [1.504, 2.949, 9.326], [10.481, 7.232, 7.036], [4.685, 1.369, 22.775], [9.262, 5.912, 14.211], [1.182, 8.09, 24.165], [1.18, 9.344, 22.582], [1.484, 5.761, 19.011], [6.431, 5.506, 23.064], [6.343, 7.944, 20.177], [1.185, 6.619, 22.777], [6.431, 4.131, 24.535], [8.178, 9.346, 22.582], [9.932, 5.507, 23.065], [4.684, 2.838, 24.166], [6.216, 2.629, 20.508], [1.294, 4.064, 20.481], [1.135, 0.183, 16.627], [6.554, 10.427, 20.881], [8.182, 6.622, 22.775], [10.169, 9.488, 17.1], [1.434, 2.76, 18.839], [1.185, 4.093, 22.585], [8.103, 5.413, 19.392], [10.187, 5.448, 20.915], [9.972, 2.847, 18.137], [1.067, 9.432, 20.445], [2.91, 1.381, 19.331], [2.934, 1.691, 24.592], [2.932, 4.132, 24.543], [1.519, 10.46, 18.738], [7.953, 3.756, 20.494], [9.927, 1.692, 24.592], [2.934, 6.942, 24.593], [4.488, 5.766, 18.98], [7.434, 10.015, 16.05], [6.463, 6.411, 18.571], [6.704, 4.907, 14.621], [6.432, 9.382, 24.54], [8.182, 1.374, 22.766], [4.682, 6.621, 22.773], [2.881, 10.5, 20.96], [9.93, 0.256, 23.066], [4.602, 4.095, 20.46], [6.431, 6.94, 24.592], [9.932, 6.942, 24.591], [4.688, 9.345, 22.58], [4.679, 4.094, 22.584], [2.932, 0.256, 23.065], [10.18, 8.042, 20.099], [6.284, 5.154, 20.947], [1.181, 1.369, 22.782], [4.748, 9.14, 20.519], [4.684, 8.09, 24.164], [9.872, 10.413, 20.917], [2.932, 9.383, 24.534], [8.182, 2.84, 24.161], [6.538, 1.149, 19.103], [8.01, 2.498, 18.718], [8.182, 4.098, 22.579], [6.437, 1.689, 24.589], [8.181, 8.091, 24.166], [9.93, 4.134, 24.536], [6.434, 0.254, 23.064], [2.97, 5.262, 21.004], [6.586, 4.773, 17.354], [9.89, 6.232, 19.06], [8.236, 9.061, 20.341], [4.648, 0.015, 19.084], [1.182, 2.842, 24.169], [3.0, 2.743, 20.805], [2.933, 5.504, 23.069], [9.927, 9.383, 24.537], [8.654, 7.702, 15.855], [0.027, 1.724, 16.586], [2.691, 9.268, 13.598], [3.013, 8.07, 19.969], [0.772, 7.187, 15.473], [2.477, 6.793, 15.613], [3.468, 8.089, 14.746], [3.269, 3.997, 13.319], [5.898, 7.86, 17.345], [5.77, 1.19, 17.164], [6.081, 0.489, 13.997], [2.061, 5.882, 12.86], [8.515, 8.976, 17.099], [1.713, 10.116, 14.787], [9.9, 3.066, 20.275], [7.571, 0.857, 14.847], [3.149, 1.208, 16.97], [6.521, 3.802, 15.929], [8.36, 7.694, 18.441], [2.966, 6.678, 18.851], [2.995, 5.208, 15.417], [5.0, 9.454, 16.288], [4.37, 2.806, 18.578], [7.215, 6.227, 12.574], [7.904, 10.137, 18.673]]}, "structure_after_r2SCAN": {"cell_angstrom": [10.5, 10.5, 30.0], "elements": "O O O O O O O O O O Si O O Si O Si O Si Si Si O O Si O Si Si O O O O O O O O O Si Si Si Si O O O O Si Si Si Si O O O O O O Si O Si Si Si O Si Si O O O Si O O O O O O O O O Hf O O Hf O O O O Hf Hf O Hf Hf O O O O O O O Hf Hf Hf O O O Hf O O O O Hf O O O O O Hf Hf O O O O Hf O O O Hf Hf O O Hf Hf O O O Hf O Hf O O Hf Hf O Hf O Hf O O O Ge O O Ge O Pm O O O O Ge O O Ge O Ge O Ge O Pm O O O", "tags": "11111101011001100110110011000111111010000000110010101101010001010100000021221212222211112112111112211221111222121222221121212211222221111121221111111111111111111111111", "positions_angstrom": [[2.443, 8.507, 11.748], [0.985, 6.767, 10.519], [9.523, 9.908, 11.277], [1.153, 0.644, 10.554], [9.942, 5.056, 11.422], [9.978, 4.356, 17.214], [4.453, 9.65, 7.169], [9.974, 8.198, 13.327], [8.537, 1.467, 6.72], [8.668, 7.27, 10.768], [2.259, 6.904, 11.52], [7.376, 3.233, 5.407], [0.946, 4.693, 7.409], [4.465, 1.782, 16.526], [5.754, 0.244, 11.072], [6.876, 3.673, 9.331], [5.668, 2.308, 6.932], [5.165, 0.928, 12.454], [1.01, 2.284, 10.735], [7.638, 4.477, 6.448], [7.684, 4.356, 10.512], [6.992, 2.087, 9.707], [7.037, 1.801, 6.193], [3.736, 7.984, 9.228], [9.909, 7.07, 14.521], [10.383, 10.294, 9.974], [4.227, 7.091, 6.821], [0.634, 2.072, 7.001], [2.06, 8.692, 7.302], [7.556, 8.758, 12.568], [4.868, 2.881, 15.413], [3.668, 6.171, 10.894], [8.932, 0.187, 13.727], [9.877, 2.546, 10.942], [8.303, 3.617, 12.86], [10.15, 5.696, 7.433], [8.008, 5.044, 13.589], [1.544, 3.213, 7.738], [5.978, 0.838, 9.58], [6.539, 0.26, 5.816], [0.088, 8.867, 9.135], [5.784, 6.479, 8.798], [7.687, 3.846, 7.946], [4.573, 2.698, 8.058], [7.338, 7.411, 11.703], [4.788, 7.014, 9.988], [0.469, 8.68, 7.553], [9.09, 5.178, 6.308], [5.88, 7.599, 11.019], [5.279, 3.87, 8.973], [7.743, 2.179, 15.424], [10.352, 9.984, 6.777], [1.844, 2.894, 11.944], [9.042, 9.404, 12.727], [9.738, 0.863, 8.908], [8.964, 3.778, 11.394], [5.798, 6.813, 7.191], [9.922, 6.295, 10.401], [4.536, 1.378, 9.014], [9.944, 0.983, 7.307], [3.575, 8.362, 7.639], [3.066, 7.316, 16.684], [6.461, 5.6, 6.362], [3.759, 10.696, 12.855], [6.073, 9.755, 7.032], [4.981, 2.504, 12.369], [9.519, 5.755, 8.926], [6.605, 8.215, 6.88], [3.15, 3.108, 7.398], [6.627, 10.364, 8.448], [1.504, 2.949, 9.326], [10.481, 7.232, 7.036], [4.732, 1.013, 22.229], [9.468, 5.601, 14.0], [1.23, 7.734, 23.619], [1.227, 8.988, 22.035], [1.559, 5.454, 18.389], [6.478, 5.149, 22.518], [6.413, 7.57, 19.845], [1.232, 6.262, 22.231], [6.478, 3.775, 23.988], [8.226, 8.99, 22.036], [9.979, 5.151, 22.518], [4.731, 2.482, 23.62], [6.206, 2.272, 20.011], [1.338, 3.733, 19.935], [1.053, -0.149, 16.14], [6.54, 10.093, 20.367], [8.229, 6.265, 22.228], [10.027, 9.265, 16.639], [1.447, 2.402, 18.317], [1.232, 3.737, 22.039], [8.237, 5.076, 19.018], [10.347, 5.141, 20.379], [9.984, 2.501, 17.619], [1.124, 9.059, 19.916], [2.905, 1.017, 18.797], [2.981, 1.335, 24.046], [2.979, 3.776, 23.997], [1.527, 10.092, 18.217], [7.978, 3.351, 19.959], [9.974, 1.336, 24.046], [2.981, 6.586, 24.046], [4.484, 5.434, 18.482], [7.291, 9.58, 15.638], [6.522, 6.025, 18.322], [6.896, 4.793, 14.726], [6.479, 9.026, 23.994], [8.23, 1.018, 22.22], [4.729, 6.265, 22.227], [2.947, 10.141, 20.419], [9.977, -0.1, 22.519], [4.609, 3.731, 19.891], [6.478, 6.584, 24.045], [9.979, 6.586, 24.044], [4.735, 8.989, 22.034], [4.726, 3.737, 22.037], [2.979, -0.1, 22.518], [10.247, 7.692, 19.614], [6.29, 4.819, 20.364], [1.228, 1.013, 22.235], [4.783, 8.745, 19.994], [4.731, 7.734, 23.618], [9.923, 10.061, 20.384], [2.98, 9.027, 23.987], [8.229, 2.484, 23.615], [6.499, 0.8, 18.618], [8.072, 2.024, 18.286], [8.229, 3.742, 22.033], [6.484, 1.333, 24.043], [8.228, 7.734, 23.62], [9.978, 3.778, 23.99], [6.482, -0.103, 22.518], [2.999, 4.894, 20.478], [6.528, 4.188, 17.327], [9.973, 5.905, 18.529], [8.302, 8.701, 19.857], [4.668, -0.452, 18.488], [1.229, 2.486, 23.623], [3.03, 2.378, 20.269], [2.98, 5.148, 22.523], [9.974, 9.027, 23.991], [8.68, 7.332, 15.532], [0.077, 1.457, 16.063], [2.763, 9.35, 13.23], [3.046, 7.714, 19.422], [0.869, 7.011, 15.227], [2.564, 6.642, 14.893], [3.559, 8.143, 14.335], [3.417, 4.002, 12.97], [5.989, 7.472, 17.085], [5.771, 0.817, 16.64], [6.061, 0.476, 13.764], [2.145, 6.167, 12.948], [8.404, 8.626, 16.715], [1.523, 9.942, 14.264], [9.936, 2.743, 19.77], [7.526, 0.586, 14.685], [3.151, 0.819, 16.449], [6.55, 3.47, 15.765], [8.397, 7.338, 18.07], [3.024, 6.392, 18.194], [3.286, 5.099, 14.995], [4.94, 9.037, 16.11], [4.395, 2.365, 18.075], [7.233, 6.115, 12.652], [7.84, 9.75, 18.204]]}, "notes_on_the_results": {"known_limit": "Where our DFT code holds a lanthanide's 4f shell in the core, it uses pslibrary's PAW files with an added f projector. That projector was set by agreement with VASP, so a repeat in VASP isn't wholly independent. "}, "run_times": ["melt and quench of 2 cells with the learned potential PET-MAD, 64 runs (167 atoms): 2,065 to 4,726 s each on 4 vCPUs (AMD EPYC, Intel Xeon).", "r²SCAN relaxation in our DFT code, 127 runs (167 atoms): 105 to 1,175 s each on 16 vCPUs (AMD EPYC, Intel Xeon).", "HSE06 single point in our DFT code, 4 runs (167 atoms): 451 to 855 s each on 16 vCPUs (AMD EPYC)."]}